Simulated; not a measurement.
{"series": "Ions by the loss of X from B(OH)X, in the gas", "what_changes": "the ligand X", "about": "These values are gathered from the members' own records, and the series may have further members that aren't given here. A pair of members is compared in the methods that have both. The methods disagree on it if two put it in opposite orders, each by more than any stated margin, and it's otherwise too close to tell if one is within that margin. Signs are counted likewise. A percentage is null where the mean size is within the margin. Agreement between methods doesn't show that they're right.", "quantities": [{"quantity": "the threshold at 0 K of dissociative attachment, with the electron on what is lost, in eV", "methods_and_checks": ["A threshold is the least energy that an electron has to bring for the parts at rest, with no barrier or resonance calculated, and a negative one means that the step gives out energy. Single points in PySCF, in a triple-zeta basis with diffuse functions (quadruple zeta for CCSD(T)), on ωB97X-D3(BJ) structures, with a shared spin–orbit shift and, unless the value is vertical, zero-point energy. A member may never have been made. Each ion has the lowest form that any start reached. Other isomers weren't searched for, and may lie lower. Thresholds of attachment aren't checked against measurements."], "members": [{"member": "e⁻ + BH(OH) → B(OH) + H⁻ (X = H)", "ωB97M-V": 1.46, "PBE0-D3(BJ)": 1.92, "r²SCAN-D4": 1.95, "B2GP-PLYP-D3(BJ)": 1.88, "CCSD(T)": 1.54}, {"member": "e⁻ + BMe(OH) → B(OH) + CH3⁻ (X = Me)", "ωB97M-V": 2.22, "PBE0-D3(BJ)": 2.69, "r²SCAN-D4": 2.69, "B2GP-PLYP-D3(BJ)": 2.45, "CCSD(T)": 2.2}, {"member": "e⁻ + BF(OH) → B(OH) + F⁻ (X = F)", "ωB97M-V": 1.61, "PBE0-D3(BJ)": 2.03, "r²SCAN-D4": 2.15, "B2GP-PLYP-D3(BJ)": 1.78, "CCSD(T)": 1.63}, {"member": "e⁻ + BCl(OH) → B(OH) + Cl⁻ (X = Cl)", "ωB97M-V": -0.57, "PBE0-D3(BJ)": -0.11, "r²SCAN-D4": -0.03, "B2GP-PLYP-D3(BJ)": -0.35, "CCSD(T)": -0.52}, {"member": "e⁻ + B(OH)2 → B(OH) + OH⁻ (X = OH, hydroxo)", "ωB97M-V": 2.36, "PBE0-D3(BJ)": 2.8, "r²SCAN-D4": 2.86, "B2GP-PLYP-D3(BJ)": 2.51, "CCSD(T)": 2.31}], "agreement": {"margin": 0.05, "all methods": {"on_each_member's_sign": {"agree": 4, "disagree": 0, "too_close_to_tell": 1}, "on_each_pair's_order": {"agree": 9, "disagree": 1}}, "PBE0-D3(BJ) against ωB97M-V": {"on_each_member's_sign": {"agree": 5, "disagree": 0}, "on_each_pair's_order": {"agree": 10, "disagree": 0}, "mean_difference": 0.45, "mean_absolute_difference_as_percent_of_the_mean_size": 27.4, "mean_absolute_difference_in_changes_between_members_as_percent_of_their_mean_size": 1.8}, "r²SCAN-D4 against ωB97M-V": {"on_each_member's_sign": {"agree": 4, "disagree": 0, "too_close_to_tell": 1}, "on_each_pair's_order": {"agree": 10, "disagree": 0}, "mean_difference": 0.508, "mean_absolute_difference_as_percent_of_the_mean_size": 30.9, "mean_absolute_difference_in_changes_between_members_as_percent_of_their_mean_size": 2.9}, "B2GP-PLYP-D3(BJ) against ωB97M-V": {"on_each_member's_sign": {"agree": 5, "disagree": 0}, "on_each_pair's_order": {"agree": 9, "disagree": 1}, "mean_difference": 0.238, "mean_absolute_difference_as_percent_of_the_mean_size": 14.5, "mean_absolute_difference_in_changes_between_members_as_percent_of_their_mean_size": 9.1}, "CCSD(T) against ωB97M-V": {"on_each_member's_sign": {"agree": 5, "disagree": 0}, "on_each_pair's_order": {"agree": 10, "disagree": 0}, "mean_difference": 0.016, "mean_absolute_difference_as_percent_of_the_mean_size": 2.7, "mean_absolute_difference_in_changes_between_members_as_percent_of_their_mean_size": 5.0}}}, {"quantity": "the threshold at 0 K of dissociative ionisation, in eV", "methods_and_checks": ["A threshold is the least energy that an electron has to bring for the parts at rest, with no barrier or resonance calculated, and a negative one means that the step gives out energy. Single points in PySCF, in a triple-zeta basis with diffuse functions (quadruple zeta for CCSD(T)), on ωB97X-D3(BJ) structures, with a shared spin–orbit shift and, unless the value is vertical, zero-point energy. A member may never have been made. Each ion has the lowest form that any start reached. Other isomers weren't searched for, and may lie lower. The check that follows covers only the members that are marked as within it. On 16 measured thresholds of dissociative ionisation (of halomethanes, three hydrides and three carbonyls), ωB97M-V is off by a mean of 0.25 eV (2.1%), which passes the limit of 3% that was set beforehand, as do its trends."], "members": [{"member": "e⁻ + BH(OH) → B(OH)⁺ + H + 2 e⁻ (X = H)", "ωB97M-V": 11.95, "PBE0-D3(BJ)": 11.99, "r²SCAN-D4": 11.98, "B2GP-PLYP-D3(BJ)": 11.92, "CCSD(T)": 12.02}, {"member": "e⁻ + BMe(OH) → B(OH)⁺ + CH3 + 2 e⁻ (X = Me)", "ωB97M-V": 12.01, "PBE0-D3(BJ)": 12.1, "r²SCAN-D4": 11.91, "B2GP-PLYP-D3(BJ)": 11.93, "CCSD(T)": 12.01}, {"member": "e⁻ + BF(OH) → B(OH)⁺ + F + 2 e⁻ (X = F)", "ωB97M-V": 14.68, "PBE0-D3(BJ)": 14.73, "r²SCAN-D4": 14.78, "B2GP-PLYP-D3(BJ)": 14.66, "CCSD(T)": 14.74}, {"member": "e⁻ + BCl(OH) → B(OH)⁺ + Cl + 2 e⁻ (X = Cl)", "ωB97M-V": 12.75, "PBE0-D3(BJ)": 12.89, "r²SCAN-D4": 12.89, "B2GP-PLYP-D3(BJ)": 12.68, "CCSD(T)": 12.76}, {"member": "e⁻ + B(OH)2 → B(OH)⁺ + OH + 2 e⁻ (X = OH, hydroxo)", "ωB97M-V": 13.8, "PBE0-D3(BJ)": 13.87, "r²SCAN-D4": 13.82, "B2GP-PLYP-D3(BJ)": 13.78, "CCSD(T)": 13.85}], "agreement": {"margin": 0.05, "all methods": {"on_each_member's_sign": {"agree": 5, "disagree": 0}, "on_each_pair's_order": {"agree": 9, "disagree": 1}}, "PBE0-D3(BJ) against ωB97M-V": {"on_each_member's_sign": {"agree": 5, "disagree": 0}, "on_each_pair's_order": {"agree": 10, "disagree": 0}, "mean_difference": 0.078, "mean_absolute_difference_as_percent_of_the_mean_size": 0.6, "mean_absolute_difference_in_changes_between_members_as_percent_of_their_mean_size": 3.3}, "r²SCAN-D4 against ωB97M-V": {"on_each_member's_sign": {"agree": 5, "disagree": 0}, "on_each_pair's_order": {"agree": 9, "disagree": 1}, "mean_difference": 0.038, "mean_absolute_difference_as_percent_of_the_mean_size": 0.6, "mean_absolute_difference_in_changes_between_members_as_percent_of_their_mean_size": 7.7}, "B2GP-PLYP-D3(BJ) against ωB97M-V": {"on_each_member's_sign": {"agree": 5, "disagree": 0}, "on_each_pair's_order": {"agree": 9, "disagree": 0, "too_close_to_tell": 1}, "mean_difference": -0.044, "mean_absolute_difference_as_percent_of_the_mean_size": 0.3, "mean_absolute_difference_in_changes_between_members_as_percent_of_their_mean_size": 2.3}, "CCSD(T) against ωB97M-V": {"on_each_member's_sign": {"agree": 5, "disagree": 0}, "on_each_pair's_order": {"agree": 9, "disagree": 0, "too_close_to_tell": 1}, "mean_difference": 0.038, "mean_absolute_difference_as_percent_of_the_mean_size": 0.3, "mean_absolute_difference_in_changes_between_members_as_percent_of_their_mean_size": 2.6}}}]}